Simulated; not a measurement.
{"series": "Core levels of the products of the adsorption of compounds of Mo on bare β-Si₃N₄(0001)", "what_changes": "the ligands", "about": "These values are gathered from the members' own records, and the series may have further members that aren't given here. A pair of members is compared in the methods that have both. The methods disagree on it if two put it in opposite orders, each by more than any stated margin, and it's otherwise too close to tell if one is within that margin. Signs are counted likewise. A percentage is null where the mean size is within the margin. Agreement between methods doesn't show that they're right.", "quantities": [{"quantity": "shift from the substrate's own line, of a surface atom that the species has changed, in eV", "methods_and_checks": ["Plane-wave PAW DFT in VASP 6.6.1, as the difference of total energies with and without a core hole, corrected on a surface for the hole's periodic images. Each functional takes the same structure, which r²SCAN+rVV10 in our DFT code relaxed, mostly from a learned potential's proposal. Each element's binding energies are tied to one measured line, so the functionals' agreement on their size shows little, and it's their changes between members that test them. The runs have a frozen core, and on our test molecules r²SCAN's 2p shifts of Al, Si, P and S were on average 6 to 7% larger than all-electron PySCF's, by up to 0.6 eV, and some metals' were off by as large a share or more. A small shift whose initial- and final-state parts nearly cancel can be off by a larger one. A member with unlike atoms of an element gives the sort that its note names. Unless the quantity names an element, that atom can be of another element from one member to the next, as the one that binds comes first. Outside metals each face has its own zero, its vacuum level, so a change of binding energy between faces includes that of their potentials, and spectra wouldn't show it as it stands. Members can differ in their site and coverage, and their own records have the known errors."], "members": [{"member": "MoF6", "note": "2p3/2 of surface Si bonded to 3 N, and to F of the species; its sort is unchecked against measurements", "r²SCAN": 0.5, "HSE06": 0.54, "PBEsol": 0.45}, {"member": "Mo(CO)6", "note": "1s of surface N bonded to 2 Si, and to C and Mo of the species; its sort is unchecked against measurements", "r²SCAN": 1.49, "HSE06": 1.57, "PBEsol": 1.47}], "agreement": {"margin": 0.1, "all methods": {"on_each_member's_sign": {"agree": 2, "disagree": 0}, "on_each_pair's_order": {"agree": 1, "disagree": 0}}, "HSE06 against r²SCAN": {"on_each_member's_sign": {"agree": 2, "disagree": 0}, "on_each_pair's_order": {"agree": 1, "disagree": 0}, "mean_difference": 0.06, "mean_absolute_difference_as_percent_of_the_mean_size": 6.0, "mean_absolute_difference_in_changes_between_members_as_percent_of_their_mean_size": 4.0}, "PBEsol against r²SCAN": {"on_each_member's_sign": {"agree": 2, "disagree": 0}, "on_each_pair's_order": {"agree": 1, "disagree": 0}, "mean_difference": -0.035, "mean_absolute_difference_as_percent_of_the_mean_size": 3.5, "mean_absolute_difference_in_changes_between_members_as_percent_of_their_mean_size": 3.0}}}]}